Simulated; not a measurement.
{"formula": "V2FeCo2", "space_group": "Cmc2_1", "property": "magnetic ground state among collinear orders", "method": {"name": "r²SCAN", "program": "dft", "known_error": "On metals of V to Ni other than oxides and halides in our tests, it told rightly whether a magnet has a net moment or is an antiferromagnet in 82 of 96, made strong magnets' net moments 14% too large on average, and gave moments to 13 of 22 that have no magnetic order. Its competing phases and elements may have used any of our builds. Put on one zero, their energies agreed within 0.13 meV per atom in nine of ten, but about one magnetic run in fifty ended in another state."}, "notes": ["The moments are spins alone, and a site's is that within a sphere whose radius is about 0.4 of its atom's shortest bond.", "A label such as V1 counts that element's sites, in the structure's order.", "r²SCAN puts the magnetic metals Cr, Fe and Co too low in energy beside many of their compounds, so one that has been made can seem unstable, most of all where that element is among its competing phases.", "Plain r²SCAN's moments in the antiferromagnetic metals that we tested were about right where the measured ones are large, but 1 to 2 μB too high where those are about 2 μB or less. Plain r²SCAN also gives moments, small or large, to many metals that have no magnetic order."], "caution": "Some of these results are doubtful; see the notes after them.", "values": {"magnetic_order": "antiferromagnetic", "kind_of_order_is_decided_in_this_method": true, "net_moment_μB_per_formula_unit": 0.0, "site_moments_μB": {"V1": [0.72, -0.72], "V2": [0.52, -0.52], "Fe": [2.09, -2.09], "Co1": [1.21, -1.21], "Co2": [1.59, -1.59]}, "list_of_orders": [{"order": "the ground state's order (spins opposed in none of the Co1–V2 pairs at 2.39 Å, all of the Fe–V1 pairs at 2.39 Å, all of the Co1–Co2 pairs at 2.39 Å, all of the Co2–V1 pairs at 2.40 Å and 2/3 of the Co1–V2 pairs at 2.44 Å)", "energy_meV_per_magnetic_atom": -15.9}, {"order": "spins opposed in half of the Co1–V2 pairs at 2.39 Å, all of the Fe–V1 pairs at 2.39 Å, half of the Co1–Co2 pairs at 2.39 Å, all of the Co2–V1 pairs at 2.40 Å and half of the Co1–V2 pairs at 2.44 Å", "energy_meV_per_magnetic_atom": -3.7}, {"order": "spins opposed in none of the Co1–V2 pairs at 2.39 Å, all of the Fe–V1 pairs at 2.39 Å, all of the Co1–Co2 pairs at 2.39 Å, all of the Co2–V1 pairs at 2.40 Å and none of the Co1–V2 pairs at 2.44 Å", "energy_meV_per_magnetic_atom": 0}, {"order": "spins opposed in all of the Co1–V2 pairs at 2.39 Å, all of the Fe–V1 pairs at 2.39 Å, none of the Co1–Co2 pairs at 2.39 Å, all of the Co2–V1 pairs at 2.40 Å and 1/3 of the Co1–V2 pairs at 2.44 Å", "energy_meV_per_magnetic_atom": 1.8}, {"order": "Co opposed to Fe (spins opposed in none of the Co1–V2 pairs at 2.39 Å, all of the Fe–V1 pairs at 2.39 Å, none of the Co1–Co2 pairs at 2.39 Å, none of the Co2–V1 pairs at 2.40 Å and none of the Co1–V2 pairs at 2.44 Å) (0.2 to 0.6 μB on V and 0.8 to 1.4 μB on Co)", "energy_meV_per_magnetic_atom": 21}]}, "structure": {"cell": {"a": 4.092, "b": 11.913, "c": 4.857}, "sites": [["V", "4a", 0, 0.0863, 0], ["V", "4a", 0, 0.2961, 0.1779], ["Fe", "4a", 0, 0.1153, 0.4948], ["Co", "4a", 0, 0.3146, 0.6705], ["Co", "4a", 0, 0.4944, 0.3261]], "relaxed_in": "r²SCAN", "starting_structure": "a calculated one from the Alexandria database"}, "ground_state": {"method": "r²SCAN", "program": "dft", "energy_above_hull_meV_per_atom": 218}, "notes_on_the_results": {"notes": ["By their coarse meshes of k-points, the list's energies can be several meV off.", "Spins are opposed in all of the Co1–Co2 pairs at 2.40 Å and in all of the Fe–V1 pairs at 2.40 Å.", "This is the lowest state found from 64 collinear starts. The list's distances and energies, per V or Fe or Co atom, are from rougher runs with fewer k-points, on the structure relaxed from parallel spins. With the two compared states relaxed and with the full k-points, this state lies 19.6 meV per V or Fe or Co atom below the state that parallel spins led to. Some spins of a parallel start turned over by themselves, so there is no relaxed parallel state to compare with. The list leaves out further states, from +0.2 up."]}}